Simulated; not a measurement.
{"formula": "Ca2Mg3In2", "space_group": "C2/m", "property": "orbital make-up of the electronic states", "method": {"name": "r²SCAN, with Löwdin's projections of the states", "program": "our DFT code", "known_error": "In our tests on 61 crystals, our DFT code and VASP agreed within 0.05 eV on a centre and 1 point on a share nine times in ten, but another choice of orbitals often changes a share by 10 to 60% of itself, and typically moves a centre by 0.1 eV, or by 0.3 for an early metal's d and 0.7 for a metal's p."}, "notes": ["Our DFT code projects the states on free atoms' orbitals, made orthogonal by Löwdin's method, and our own script averages over energy, so counts and shares are approximate.", "A shell's centre is the mean energy of the middle 80% of its filled states, over all its element's atoms, and its marks are the means around their 10% and 90% points. Its count includes its share of the bonds, so a formally empty shell has one too.", "Energies are from the Fermi level, and states are counted down to −17 eV. A shell may have gaps between its marks, so its centre is a mean and needn't be a level. Weight in a distant band can pull a mark far out, and the centre too.", "Densities of states are of both spins, and are converged to about 5%, except beside narrow peaks and in dips. Those at the Fermi level are averaged over about 0.1 eV, so beside a steep edge they take in its tail.", "The rest of the states lies in shells that aren't named, such as most elements' outer s, or in no orbital, as between the atoms. Most metals' empty p shells aren't projected on, so their neighbours' counts and shares take in part of that weight.", "The empty d shell of Ca is projected on for the shares, and not for the counts.", "The d shell of Ca is wide enough to take in part of the neighbours' states, so its weight at the Fermi level can be too high.", "These states are calculated without spin–orbit coupling, which would split In 5p."], "values": {"filled_shells": {"In 5s": {"electrons_per_atom": 1.6, "centre_eV": -5.58, "lower_mark_eV": -7.2, "upper_mark_eV": -1.9}, "In 5p": {"electrons_per_atom": 3.5, "centre_eV": -1.89, "lower_mark_eV": -4.3, "upper_mark_eV": -0.4}}, "states_at_the_fermi_level_per_eV_per_atom": 0.39, "mean_states_per_eV_per_atom_in_ranges_from_the_fermi_level": {"−1.5 to 0 eV": 0.51, "−0.3 to 0 eV": 0.44, "0 to 0.3 eV": 0.39, "0 to 1.5 eV": 0.51}, "shares_at_the_fermi_level_percent": {"In 5p": 33, "Ca 3d": 32, "In 5s": 3, "the rest": 32}, "states_at_the_fermi_level_per_eV_per_atom_of_its_element": {"Ca 3d": 0.45, "In 5s": 0.041, "In 5p": 0.45}}, "structure": {"cell": {"a": 11.221, "b": 4.825, "c": 7.358, "beta": 103.65}, "sites": [["Ca", "4i", 0.3821, 0, 0.6426], ["Mg", "2a", 0, 0, 0], ["Mg", "4i", 0.3101, 0, 0.1134], ["In", "4i", 0.1015, 0, 0.6768]], "relaxed_in": "r²SCAN", "starting_structure": "a calculated one from the Alexandria database"}, "ground_state": {"method": "r²SCAN", "program": "our DFT code", "energy_above_hull_meV_per_atom": 62, "magnetic_order": "none"}, "notes_on_the_results": {"notes": ["Within 1.5 eV of the Fermi level the density of states, per eV and atom and averaged over about 0.1 eV, is highest (0.64) at +1.05 eV. Within 1.5 eV of the Fermi level it is lowest (0.36) at the upper end of that range."]}, "run_times": {"this_property": ["Our DFT code, r²SCAN single point with density of states, 2 runs (7 atoms, 320 k-points, 2,025-point k-mesh for the density of states): 26 to 28 s each on 16 vCPUs (AMD EPYC).", "Of these, the runs added for the analysis of the shells (methods run: r²SCAN) used 6.9 vCPU-minutes.", "Of these, the runs added for the analysis of the Fermi level (methods run: r²SCAN) used 7.5 vCPU-minutes.", "A calculation may also rest on runs that weren't added for it."]}}